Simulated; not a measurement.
{"formula": "Cs2LiYBr6", "space_group": "R-3m", "property": "band gap", "method": {"name": "HSE06, without phonons or spin–orbit coupling, but for the values that name the coupling", "program": "dft"}, "values": {"band_gap_eV": 5.29, "gap_type": "direct", "valence_top_at": "Γ", "conduction_bottom_at": "Γ", "least_direct_gap_eV": 5.29, "band_gap_with_spin_orbit_eV": 5.23}, "measured": ["Measured on Cs2LiYBr6 (Fm-3m): band gap 5.7 eV."], "structure": {"cell": {"a": 7.717, "c": 38.684}, "sites": [["Cs", "6c", 0, 0, 0.126], ["Cs", "6c", 0, 0, 0.2911], ["Li", "3a", 0, 0, 0], ["Li", "3b", 0, 0, 0.5], ["Y", "6c", 0, 0, 0.4142], ["Br", "18h", 0.1651, 0.8349, 0.4581], ["Br", "18h", 0.1634, 0.8366, 0.0405]], "relaxed_in": "r²SCAN+rVV10", "starting_structure": "a calculated one from the Alexandria database"}, "ground_state": {"method": "r²SCAN+rVV10", "program": "dft", "energy_above_hull_meV_per_atom": 0, "band_gap_eV": 4.54, "magnetic_order": "none"}, "notes_on_the_results": {"notes": ["The gap with spin–orbit coupling is HSE06's, less the 0.06 eV that the coupling takes from the gap in r²SCAN on this structure."], "on_the_method": {"known_error": "In our tests on ten ionic halides to which it gave 4 to 6 eV, HSE06 was 1.1 to 2.6 eV narrower than the measured band gap."}}, "run_times": {"this_property": ["HSE06 single point with band energies (20 atoms, 16 k-points, bands at 2 k-points): 33 s on 16 vCPUs (AMD EPYC).", "r²SCAN single point, 2 runs (20 atoms): 21 s (25 k-points) and 30 s (64 k-points) on 4 vCPUs (Intel Xeon).", "r²SCAN single point with band energies (20 atoms, 25 k-points, bands at 26 k-points): 11 s on 16 vCPUs (Intel Xeon).", "r²SCAN single point with band energies (20 atoms, 25 k-points, bands at 3 k-points): 22 s on 4 vCPUs (Intel Xeon).", "r²SCAN+SOC single point with band energies (20 atoms, 25 k-points, with a search for the band edges over many further k-points): 26 s on 16 vCPUs (Intel Xeon).", "Together these used 24 vCPU-minutes.", "Of these, the runs added for a study of the band edges with spin–orbit coupling (methods run: r²SCAN, r²SCAN+SOC) used 15 vCPU-minutes.", "A calculation may also rest on runs that weren't added for it."]}}